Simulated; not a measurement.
{"formula": "Cs2SrCl4", "space_group": "Pbam", "property": "refractive index and optical absorption", "method": {"name": "r²SCAN+rVV10 by independent particles, moved to HSE06's gap, without excitons, local fields, phonons or spin–orbit coupling", "program": "dft", "known_error": "In our tests on 54 crystals with direct gaps over 1.2 eV, it missed the refractive index measured below the gap by 3% on average, while Abbe numbers were about a quarter too high, and absorption near the edge was often only half the measured."}, "notes": ["The onsets rest on HSE06's gap, which is too narrow in such halides, and leave out excitons, which lower a real edge and so take back part of that error. In our tests on five, that gap lay from 1.5 eV under the measured edge of absorption to 0.3 above it.", "The remaining notes are on the crystal's structure and ground state.", "The gap of a halide in r²SCAN+rVV10 is typically 25 to 35% too narrow, by our tests."], "values": {"refractive_index_at_long_wavelengths": 1.6, "electronic_permittivity": 2.56, "refractive_index_at_589_nm": 1.62, "refractive_index_at_589_nm_by_polarisation": {"along a": 1.62, "along b": 1.61, "along c": 1.62}, "birefringence_at_long_wavelengths": 0.009, "birefringence_at_589_nm": 0.01, "abbe_number": 49, "onset_of_direct_absorption_at_1_per_μm_eV": 6.29, "onset_above_band_gap_eV": 0.06, "onset_of_direct_absorption_at_10_per_μm_eV": 7.2, "direct_absorption_at_589_nm_per_μm": 0, "efficiency_of_an_ideal_solar_cell_0.5_μm_thick_by_direct_absorption_percent": 0.0}, "structure": {"cell": {"a": 8.53, "b": 13.259, "c": 4.567}, "sites": [["Cs", "4g", 0.07, 0.325, 0], ["Sr", "2b", 0, 0, 0.5], ["Cl", "4g", 0.2029, 0.0549, 0], ["Cl", "4h", 0.1395, 0.8058, 0.5]], "relaxed_in": "r²SCAN+rVV10", "starting_structure": "a calculated one from the Alexandria database"}, "ground_state": {"method": "r²SCAN+rVV10", "program": "dft", "energy_above_hull_meV_per_atom": 33, "magnetic_order": "none"}, "notes_on_the_results": {"notes": ["Every transition is moved up by 0.84 eV, which makes the least direct gap 6.23 eV, as in HSE06. That is also its band gap.", "The transition across r²SCAN+rVV10's least direct gap, at Γ, is allowed: its Kane energy 2|p|²/m is 1.01 eV, as a mean over polarisations (0.00 along a, 3.0 along b and 0.00 along c). Another strong transition lies only 0.05 eV higher, and isn't counted.", "The polarisations' onsets lie close together: their spread, from where one reaches 1 per μm to where all do, is 0.06 eV.", "Up to 13 eV, the mean ε₂, smoothed by 0.1 eV, has a peak of 3.6 at 9.1 eV."]}, "run_times": {"this_property": ["HSE06 single point with band energies (14 atoms, 18 k-points, bands at 7 k-points): 23 s on 16 vCPUs (Intel Xeon).", "r²SCAN+rVV10 single point with independent-particle optics (14 atoms, 36 k-points, 18-point k-mesh for the optics, 154 bands, k·p interpolation between the k-points): 1.8 min on 4 vCPUs (Intel Xeon).", "r²SCAN+rVV10 single point with independent-particle optics (14 atoms, 36 k-points, 1 k-point for the optics, 57 empty bands): 51 s on 4 vCPUs (Intel Xeon).", "Together these used 17 vCPU-minutes."]}}